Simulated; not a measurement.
{"formula": "Rb3BiF7", "space_group": "Cm", "property": "orbital make-up of the electronic states", "method": {"name": "r²SCAN, with Löwdin's projections of the states", "program": "our DFT code", "known_error": "In our tests on 61 crystals, our DFT code and VASP agreed within 0.05 eV on a centre and 1 point on a share nine times in ten, but another choice of orbitals often changes a share by 10 to 60% of itself, and typically moves a centre by 0.1 eV, or by 0.3 for an early metal's d and 0.7 for a metal's p."}, "notes": ["Our DFT code projects the states on free atoms' orbitals, made orthogonal by Löwdin's method, and our own script averages over energy, so counts and shares are approximate.", "A shell's centre is the mean energy of the middle 80% of its filled states, over all its element's atoms, and its marks are the means around their 10% and 90% points. Its count includes its share of the bonds, so a formally empty shell has one too.", "What a shell has below the lowest energy that is counted, as in the 2s bands of N, O and F, is left out, so its count can be short.", "Energies are from the valence-band top, and states are counted down to −12 eV, or −17 for Rb 4p and Bi 6s. A shell may have gaps between its marks, so its centre is a mean and needn't be a level. Weight in a distant band can pull a mark far out, and the centre too.", "The shares of the highest filled and the lowest empty state are means over any states that are degenerate with them. Those within 0.3 eV can differ, since a flatter band nearby can outweigh that state.", "The rest of the states lies in shells that aren't named, such as most elements' outer s, or in no orbital, as between the atoms. Most metals' empty p shells aren't projected on, so their neighbours' counts and shares take in part of that weight.", "These states are calculated without spin–orbit coupling, which would split Bi 6p and Rb 4p.", "The remaining notes are on the crystal's structure and ground state.", "r²SCAN can choose the wrong magnetic order, or give one to a crystal that really has none."], "caution": "The crystal's structure or ground state is in some doubt; see the notes after the results.", "values": {"filled_shells": {"Rb 4p": {"electrons_per_atom": 6.0, "centre_eV": -8.74, "lower_mark_eV": -9.0, "upper_mark_eV": -8.5}, "Bi 6s": {"electrons_per_atom": 1.5, "centre_eV": -8.07, "lower_mark_eV": -9.7, "upper_mark_eV": 0.0}, "Bi 6p": {"electrons_per_atom": 0.9, "centre_eV": -4.58, "lower_mark_eV": -4.9, "upper_mark_eV": -4.3}, "F 2p": {"electrons_per_atom": 5.7, "centre_eV": -2.91, "lower_mark_eV": -4.5, "upper_mark_eV": -2.0}}, "shares_within_0.3_eV_of_the_valence_band_top_percent": {"F 2p": 65, "Bi 6s": 30, "the rest": 5}, "shares_within_0.3_eV_of_the_conduction_band_bottom_percent": {"F 2p": 64, "Bi 6s": 31, "the rest": 5}, "shares_of_the_highest_filled_state_percent": {"F 2p": 65, "Bi 6s": 30, "the rest": 4}, "shares_of_the_lowest_empty_state_percent": {"F 2p": 64, "Bi 6s": 29, "the rest": 7}}, "structure": {"cell": {"a": 9.292, "b": 8.77, "c": 7.034, "beta": 128.25}, "sites": [["Rb", "2a", 0, 0, 0], ["Rb", "4b", 0.0072, 0.2675, 0.5673], ["Bi", "2a", 0.5493, 0, 0.116], ["F", "2a", 0.3722, 0, 0.219], ["F", "2a", 0.6937, 0, 0.964], ["F", "2a", 0.8274, 0, 0.4901], ["F", "4b", 0.1156, 0.2658, 0.2656], ["F", "4b", 0.3629, 0.154, 0.8165]], "relaxed_in": "r²SCAN", "starting_structure": "a calculated one from the Alexandria database"}, "ground_state": {"method": "r²SCAN", "program": "our DFT code", "energy_above_hull_meV_per_atom": 43, "magnetic_order": "antiferromagnetic"}, "notes_on_the_results": {"notes": ["The highest energy at which Rb 4p holds most of the states is −8.45 eV, and the next band begins 3.35 eV above that.", "The remaining notes are on the crystal's structure and ground state.", "Each spin is spread over several atoms or lies between them. The spin density's absolute value adds up to 1.09 μB per formula unit, and the moments within atomic spheres, without their signs, to 0.87. The state that counts as parallel spins has a net moment of 1.00 μB per formula unit.", "Where a spin is spread over several atoms, as here, the gap in r²SCAN was typically about half of HSE06's in our tests.", "By the formula's charges, its Bi has a partly filled s shell, so in the real crystal those ions may split into two valences, and have no moments. In our tests the lowest forms of BaBiO₃, SrBiO₃ and BiO₂ had two Bi sites and no moments."]}, "run_times": {"this_property": ["Our DFT code, r²SCAN single point with density of states (22 atoms, 80 k-points, 448-point k-mesh for the density of states, spin-polarised): 5.8 min on 16 vCPUs (Intel Xeon)."]}}